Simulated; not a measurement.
{"formula": "C19H18N2O", "space_group": "Cc", "property": "refractive index and optical absorption", "method": {"name": "r²SCAN+rVV10 by independent particles, moved to HSE06's gap, without excitons, local fields, phonons or spin–orbit coupling", "program": "dft", "known_error": "In our tests on three crystals of molecules or rare-gas atoms the refractive index was 6 to 9% too high, partly because their relaxed cells are denser than the measured ones."}, "notes": ["Local fields, which are strong in a molecule or a molecular ion, would lower the index most along its bonds, and can halve the birefringence, though they hardly changed a carbonate's.", "The onsets rest on HSE06's gap, which is too narrow in such crystals, and leave out excitons, which lower a real edge and so take back much of that error, or reverse it. In our two tests, that gap lay 0.3 and 0.4 eV above the measured edge of absorption.", "Coordinates of k are in the reciprocal axes of the conventional cell."], "caution": "The crystal's structure or ground state is in some doubt; see the notes after the results.", "values": {"refractive_index_at_long_wavelengths": 1.87, "electronic_permittivity": 3.5, "refractive_index_at_589_nm": 1.97, "refractive_index_at_589_nm_by_polarisation": {"perpendicular to the ab plane": 1.76, "along b": 1.94, "along a": 2.18}, "birefringence_at_long_wavelengths": 0.343, "birefringence_at_589_nm": 0.415, "abbe_number": 9.7, "onset_of_direct_absorption_at_1_per_μm_eV": 2.89, "onset_above_band_gap_eV": 0.14, "onset_of_direct_absorption_at_10_per_μm_eV": 3.17, "direct_absorption_at_589_nm_per_μm": 0, "efficiency_of_an_ideal_solar_cell_0.5_μm_thick_by_direct_absorption_percent": 4.5}, "structure": {"cell": {"a": 27.58, "b": 6.768, "c": 7.811, "beta": 102.57}, "sites": [["C", "4a", 0, 0.0332, 0], ["C", "4a", 0.008, 0.3037, 0.6204], ["C", "4a", 0.0292, 0.1397, 0.5493], ["C", "4a", 0.0392, 0.4662, 0.6778], ["C", "4a", 0.0788, 0.1467, 0.5306], ["C", "4a", 0.088, 0.4683, 0.6608], ["C", "4a", 0.1082, 0.3092, 0.5852], ["C", "4a", 0.1859, 0.157, 0.2249], ["C", "4a", 0.1863, 0.2569, 0.0697], ["C", "4a", 0.2277, 0.1522, 0.3614], ["C", "4a", 0.2299, 0.3513, 0.0521], ["C", "4a", 0.2716, 0.2468, 0.3444], ["C", "4a", 0.272, 0.3464, 0.1868], ["C", "4a", 0.3117, 0.1606, 0.6455], ["C", "4a", 0.3627, 0.1327, 0.7635], ["C", "4a", 0.4284, 0.3878, 0.0902], ["C", "4a", 0.4335, 0.0427, 0.1919], ["C", "4a", 0.4524, 0.4527, 0.5194], ["C", "4a", 0.4565, 0.2078, 0.1355], ["H", "4a", 0.0172, 0.1561, 0.9464], ["H", "4a", 0.026, 0.4083, 0.2409], ["H", "4a", 0.0934, 0.0198, 0.4729], ["H", "4a", 0.1111, 0.4055, 0.2086], ["H", "4a", 0.1465, 0.3144, 0.5715], ["H", "4a", 0.1526, 0.0812, 0.242], ["H", "4a", 0.1536, 0.2618, -0.0364], ["H", "4a", 0.2254, 0.0752, 0.4807], ["H", "4a", 0.2311, 0.4287, -0.0685], ["H", "4a", 0.2895, 0.255, 0.7139], ["H", "4a", 0.2932, 0.0171, 0.6279], ["H", "4a", 0.3061, 0.4168, 0.1705], ["H", "4a", 0.3373, 0.3587, 0.4828], ["H", "4a", 0.3578, 0.1123, 0.897], ["H", "4a", 0.3696, 0.1739, 0.1908], ["H", "4a", 0.3861, 0.2623, 0.7606], ["H", "4a", 0.4303, 0.6784, 0.9786], ["H", "4a", 0.4534, 0.0964, 0.718], ["O", "4a", 0.3839, 0.4073, 0.1081], ["N", "4a", 0.3146, 0.2386, 0.4753], ["N", "4a", 0.3876, 0.0401, 0.2138]], "relaxed_in": "r²SCAN+rVV10", "starting_structure": "a measured one from the Crystallography Open Database"}, "ground_state": {"method": "r²SCAN+rVV10", "program": "dft", "energy_above_hull_meV_per_atom": 162, "magnetic_order": "none"}, "notes_on_the_results": {"notes": ["Every transition is moved up by 0.77 eV, which makes the least direct gap 2.75 eV, as in HSE06. That is also its band gap.", "The transition across r²SCAN+rVV10's least direct gap, at the zone-boundary point k = (1, 0, 0), is forbidden or nearly so: its Kane energy 2|p|²/m is under 0.01 eV. The first transition at that point whose mean Kane energy is 1 eV or more lies 1.46 eV higher.", "Some polarisation reaches 1 per μm at 2.88 eV, and each has done so by 3.16 eV. But they don't all reach it at once until 3.93 eV.", "Up to 10 eV, the mean ε₂, smoothed by 0.1 eV, has 6 peaks, of which the lowest in energy and the most prominent are 2.5 at 3.3 eV, 3.0 at 4.1 eV, 7.9 at 5.2 eV and 3.1 at 5.9 eV.", "Sunlight (AM1.5G) offers 3.5 mA/cm² above the band gap of 2.75 eV, of which a film 500 nm thick on a mirror, with no reflection at its front, absorbs 2.0. With only the radiative loss of a perfect absorber with that gap, a film's efficiency would be 4.5%.", "The remaining notes are on the crystal's structure and ground state.", "The crystal's relaxation moved far from the starting structure.", "Its volume ends 9% smaller and its cell's c ends 9% shorter than in the measured structure from which it began. The calculation leaves out thermal and zero-point expansion.", "In our tests on crystals of molecules, so narrow a gap in r²SCAN+rVV10 was typically 25 to 40% narrower than HSE06's, which may itself be too narrow."]}, "run_times": {"this_property": ["HSE06 single point with band energies (80 atoms, 15 k-points, bands at 5 k-points): 55 s on 32 vCPUs (Intel Xeon).", "r²SCAN+rVV10 single point with independent-particle optics (80 atoms, 30 k-points, 291 bands, k·p interpolation between the k-points): 1.7 min on 16 vCPUs (Intel Xeon).", "r²SCAN+rVV10 single point with independent-particle optics (80 atoms, 30 k-points, 1 k-point for the optics, 101 empty bands): 73 s on 16 vCPUs (Intel Xeon).", "Together these used 75 vCPU-minutes."]}}